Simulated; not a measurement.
{"title": "SiF₄(g) → SiF₃* + F*, at an atom of a step's edge and a top atom bonded to it (bare C and bare Si) on otherwise H-covered 4H-SiC(0001) with bilayer steps", "sort": "dissociative adsorption", "process": "epitaxy on 4H-SiC from the vapour, or its doping, pretreatment or contamination", "equation": "SiF₄(g) → SiF₃* + F*", "surface": "H-covered 4H-SiC(0001) with bilayer steps: the face that ends in Si, with a strip of the top bilayer, four zigzag chains wide, that runs along ⟨11-20⟩ and repeats every eight. The slab is two atomic layers thinner between the strips. The site is at the edge that ends in atoms with one dangling bond each. At the other edge, a top atom of Si is bonded to the lower terrace, and one of C bears two H. The terraces are far narrower than an off-axis wafer's, and only one of the polytype's two sorts of bilayer is on top. Each dangling bond bears H, except at the reacting site. The site is an atom of a step's edge and a top atom bonded to it (C and Si), which are bare. What it costs to uncover a site isn't counted. In the equation, * marks a group on the surface.", "molecules": ["silicon tetrafluoride"], "series": [{"series": "dissociative adsorption, as the reaction changes (crystal: 4H-SiC; face: (0001) with bilayer steps; cover of the other sites: H; at an atom of a step's edge and a top atom bonded to it (bare C and bare Si))", "what_changes": "the reaction", "here": "SiF₄(g) → SiF₃* + F*"}, {"series": "dissociative adsorption, as the site changes (reaction: SiF₄(g) → SiF₃* + F*; crystal: 4H-SiC; face: (0001) with bilayer steps; cover of the other sites: H)", "what_changes": "the site", "here": "at an atom of a step's edge and a top atom bonded to it (bare C and bare Si)"}, {"series": "dissociative adsorption, as the face changes (reaction: SiF₄(g) → SiF₃* + F*; crystal: 4H-SiC; cover of the other sites: H; site: an atom of a step's edge and a top atom bonded to it)", "what_changes": "the face", "here": "(0001) with bilayer steps, at an atom of a step's edge and a top atom bonded to it (bare C and bare Si)"}], "method": {"slab": "The slab has 6 atomic layers, and was built at the bulk's r²SCAN+rVV10 lattice constants. Its lowest two layers are held, as is the underside's ending of H. The top's reconstruction and cover were chosen, and weren't tested against others. For this record DFT relaxed all but the 96 held atoms of the slab's 222 (Si₈₀C₈₀H₆₂), in a periodic cell of 12.30 by 21.30 Å at 90° (2.62 nm²) that is 25 Å high.", "dft": "Plane-wave PAW DFT in our DFT code, with a cutoff of 570 eV (around which the plane waves fade out), the single k-point (0.25, 0.25), Gaussian smearing of 0.02 eV and a dipole correction. Each gas is one molecule in a box, at the same cutoff. Structures were converged on r²SCAN+rVV10's own forces, to 0.03 eV/Å unless a doubt says otherwise, by our optimiser, in which a learned potential only chooses the next point. Each energy is then a single point with a search for lower electronic states, magnetic ones included. The values in HSE06-D3(BJ), rev-vdW-DF2, RPBE and ωB97M-V are such single points on r²SCAN+rVV10's structures, and not those methods' own minima or saddles. RPBE has no dispersion term, so can put a state that dispersion binds, as it does a large adsorbed molecule, far too high.", "search": "Paths were searched with the potential PET-MAD (PET-MAD-S 1.6, learned from r²SCAN without spin), with D3(BJ) added. From 2 choices of reacting atoms it relaxed 95 poses with the bonds half made, tried to climb from 6 of them to saddles, and drove the bonds from 10 other starts, and found 5 paths, repeats included. The choices were of these sorts: SiF₃ goes to the C atom and F to the Si atom; SiF₃ goes to the Si atom and F to the C atom. One of the lowest paths was then tried in DFT. Each saddle has a negative curvature in DFT, and was followed down on both sides. A lower path, or another reaction altogether, may exist. Any barrier between the gas and the path's start wasn't searched for in DFT.", "zero_point_terms": "They are harmonic, from the vibrations of 15 atoms at and around the reacting bonds, with all the others held. Each is for r²SCAN+rVV10's own states, and needn't suit a method whose value is between others.", "warnings": "The optimiser's points go through the program's interface for dynamics, which can warn of a trajectory's energy whenever the search jumps to an unrelated structure. A real change of electronic state at a given structure shows against its single point, and is then listed as a doubt."}, "known_errors": ["This sort of step missed our check against measurements. Against 3 measured activation energies of hydrides' and HCl's sticking on Si(001) and Ge(001), with zero-point terms added and the lowest of our mechanisms for each, r²SCAN+rVV10 was off by 0.33 eV on average (98% of their mean size), and too low in each. On the same structures the error was 0.26 eV (77%) in HSE06-D3(BJ), 0.21 eV (62%) in rev-vdW-DF2, 0.19 eV (57%) in RPBE. An apparent activation energy of sticking is only a rough measure of the saddle's energy from the gas.", "In 94 random steps of this kind, a second search with two to four times the tries found a path more than 0.1 eV lower, or one with no barrier, in 6, where barriers averaged 1.0 eV. Six slower ones hadn't ended, and neither search can find a mechanism that wasn't among its routes.", "On our structures, mostly of non-metals, VASP's single points repeated 133 of r²SCAN+rVV10's barriers to 0.008 eV on average (1% of their mean size), and 159 reaction energies to 0.012 eV (1%). A finer k-mesh moved such values by under 0.01 eV on average (under 1%), and by 0.17 eV at most.", "Energies are electronic ones, extrapolated to no smearing, with no zero-point, thermal or entropy terms and no spin–orbit coupling. They hold for this slab and coverage, and the slab's size wasn't varied for this case."], "reacting_bonds": {"site_and_mechanism": "SiF₃ goes to the C atom and F to the Si atom", "bonds_to_form": ["Si223–C30", "F224–Si15"], "bonds_to_break": ["Si223–F224"]}, "outcome": "One saddle was found on the path.", "values": [{"quantity": "barrier", "definition": "The energy of the saddle less that of the path's start.", "eV": {"r²SCAN+rVV10": 0.08, "HSE06-D3(BJ)": 0.07, "rev-vdW-DF2": 0.12, "RPBE": 0.3, "ωB97M-V": 0.05}, "agreement": "The slab's 4 methods with dispersion span 0.07 eV.", "zero_point_term_to_add_eV": {"r²SCAN+rVV10": 0.0}}, {"quantity": "saddle's energy from the gas", "definition": "The energy of the saddle less that of the reactants apart. It's negative where the saddle lies below the gas's level.", "eV": {"r²SCAN+rVV10": -0.28, "HSE06-D3(BJ)": -0.31, "rev-vdW-DF2": -0.16, "RPBE": 0.46, "ωB97M-V": -0.36}, "agreement": "The slab's 4 methods with dispersion agree on the sign, and span 0.20 eV, or 71% of r²SCAN+rVV10's value. RPBE, without dispersion, has the opposite sign to r²SCAN+rVV10.", "zero_point_term_to_add_eV": {"r²SCAN+rVV10": 0.02}}, {"quantity": "reverse barrier", "definition": "The energy of the saddle less that of the path's end.", "eV": {"r²SCAN+rVV10": 2.37, "HSE06-D3(BJ)": 2.4, "rev-vdW-DF2": 2.25, "RPBE": 1.99, "ωB97M-V": 2.39}, "agreement": "The slab's 4 methods with dispersion span 0.15 eV, or 6% of r²SCAN+rVV10's value.", "zero_point_term_to_add_eV": {"r²SCAN+rVV10": -0.03}}, {"quantity": "largest rise", "definition": "Each method's own largest rise from one state to a later one, between the reactants and the products, among the states that it calculated. In r²SCAN+rVV10 it's from the path's start to the saddle.", "eV": {"r²SCAN+rVV10": 0.08, "HSE06-D3(BJ)": 0.07, "rev-vdW-DF2": 0.12, "RPBE": 0.46, "ωB97M-V": 0.05}, "agreement": "The slab's 4 methods with dispersion span 0.07 eV.", "zero_point_term_to_add_eV": {"r²SCAN+rVV10": 0.0}}, {"quantity": "adsorption energy", "definition": "The energy of the path's start less that of the reactants apart. It's negative where the gas binds, before it reacts. Only places near the reacting sites were searched.", "eV": {"r²SCAN+rVV10": -0.37, "HSE06-D3(BJ)": -0.38, "rev-vdW-DF2": -0.28, "RPBE": 0.16, "ωB97M-V": -0.41}, "agreement": "The slab's 4 methods with dispersion agree on the sign, and span 0.13 eV, or 35% of r²SCAN+rVV10's value. RPBE, without dispersion, has the opposite sign to r²SCAN+rVV10.", "zero_point_term_to_add_eV": {"r²SCAN+rVV10": 0.02}}, {"quantity": "reaction energy", "definition": "The energy of the path's end less that of the reactants apart. It's negative where the step releases energy. The product is the minimum in which this path ends, and may not be the lowest.", "eV": {"r²SCAN+rVV10": -2.65, "HSE06-D3(BJ)": -2.71, "rev-vdW-DF2": -2.4, "RPBE": -1.53, "ωB97M-V": -2.76}, "agreement": "The slab's 4 methods with dispersion agree on the sign, and span 0.36 eV, or 14% of r²SCAN+rVV10's value. RPBE, without dispersion, has the same sign as r²SCAN+rVV10.", "zero_point_term_to_add_eV": {"r²SCAN+rVV10": 0.06}}], "rate_constants": {"about": "log₁₀ of rates in s⁻¹ over one saddle at one site, by harmonic transition-state theory. Each takes its method's energies, and r²SCAN+rVV10's quantum vibrations of the atoms that the zero-point terms cover, with those under 50 cm⁻¹ raised to that. The spread is that of the methods with dispersion. It isn't the whole error, since tunnelling, other paths, anharmonic motion and the other atoms' entropy are left out. None is given where a barrier is too low for the theory, or from a molecule that the method binds by under 3kT. They haven't been checked against measurements, and aren't rates of growth or etching.", "tables": [{"of": "From the gas over the saddle. It's for a free site and an ideal gas at 1 Torr, and holds while adsorbed molecules mostly desorb again. None is given where they would mostly fill the site.", "rates": [{"celsius": 1100, "log10_per_second": {"r²SCAN+rVV10": 2.8, "HSE06-D3(BJ)": 2.9, "rev-vdW-DF2": 2.3, "RPBE": 0.1, "ωB97M-V": 3.1}, "spread_in_decades": 0.8}, {"celsius": 1350, "log10_per_second": {"r²SCAN+rVV10": 2.8, "HSE06-D3(BJ)": 2.9, "rev-vdW-DF2": 2.4, "RPBE": 0.5, "ωB97M-V": 3.0}, "spread_in_decades": 0.6}, {"celsius": 1600, "log10_per_second": {"r²SCAN+rVV10": 2.8, "HSE06-D3(BJ)": 2.8, "rev-vdW-DF2": 2.4, "RPBE": 0.8, "ωB97M-V": 3.0}, "spread_in_decades": 0.6}]}, {"of": "From the path's start over the saddle. The molecule can desorb instead, so this doesn't rank gases by how readily they react.", "rates": [{"celsius": 1100, "log10_per_second": {"r²SCAN+rVV10": null, "HSE06-D3(BJ)": 11.4, "rev-vdW-DF2": null, "RPBE": null, "ωB97M-V": 11.5}}]}, {"of": "Backwards from the path's end over the saddle.", "rates": [{"celsius": 1100, "log10_per_second": {"r²SCAN+rVV10": 4.9, "HSE06-D3(BJ)": 4.8, "rev-vdW-DF2": 5.3, "RPBE": 6.3, "ωB97M-V": 4.8}, "spread_in_decades": 0.5}, {"celsius": 1350, "log10_per_second": {"r²SCAN+rVV10": 6.2, "HSE06-D3(BJ)": 6.1, "rev-vdW-DF2": 6.6, "RPBE": 7.4, "ωB97M-V": 6.1}, "spread_in_decades": 0.5}, {"celsius": 1600, "log10_per_second": {"r²SCAN+rVV10": 7.2, "HSE06-D3(BJ)": 7.1, "rev-vdW-DF2": 7.5, "RPBE": 8.2, "ωB97M-V": 7.1}, "spread_in_decades": 0.4}]}]}, "states": {"about": "All of these are r²SCAN+rVV10's, unless a key names another method. An atom's number is its place in the cell, and a bonded neighbour is any atom within about 1.3 times the sum of the covalent radii, which at a saddle can be a mere contact. Energies count from the surface before the step, with any arriving gas far away. An imaginary wavenumber is from DFT's curvature along a direction that the optimiser's model gave, so its size is a lower limit. Stiff vibrations are the harmonic ones above 1300 cm⁻¹, of the atoms around the reacting bonds alone. Bader's charges are left out where their basins were doubtful, and on a slab with covalent bonds between like atoms, where their signs can mislead. Löwdin's are on another scale, and are too positive by the electrons that their orbitals miss, as their mean shows. A slab's gap and edges are those of the whole thin slab at its k-points, surface states and underside included, so they aren't the material's own. Those points omit Γ, so they can overstate even the slab's gap, and serve only to compare states. Where a molecule has no bound empty level, its LUMO is a state of its box. The dipole is the whole cell's, and is positive where its positive end is on top.", "in_order": [{"state": "the surface before the step", "is": "a minimum", "stiff_vibrations_per_cm": [2166, 3040], "bonded_neighbours_Å": {"Si15": "C30 1.73, C31 1.83, C27 1.84", "C30": "Si15 1.73, Si14 1.83, Si46 1.84"}, "loewdin_charges_e": {"Si15": 1.16, "C30": -1.04, "mean of all atoms": 0.04}, "gap_eV": {"r²SCAN+rVV10": 2.05, "HSE06-D3(BJ)": 2.69}, "band_edges_from_the_vacuum_eV": {"r²SCAN+rVV10": {"highest_filled": -5.47, "lowest_empty": -3.43}, "HSE06-D3(BJ)": {"highest_filled": -5.84, "lowest_empty": -3.14}}, "dipole_e_Å": -2.35}, {"state": "the arriving gas", "is": "a molecule of SiF₄", "lengths_Å": {"Si223–F224": 1.56}, "bonded_neighbours_Å": {"Si223": "F227 1.56, F226 1.56, F225 1.56, F224 1.56", "F224": "Si223 1.56"}, "loewdin_charges_e": {"Si223": 2.19, "F224": -0.47, "mean of all atoms": 0.06}, "homo_lumo_gap_eV": {"r²SCAN+rVV10": 10.54, "HSE06-D3(BJ)": 11.55}}, {"state": "the path's start", "is": "a minimum", "energy_eV": -0.37, "lengths_Å": {"Si223–C30": 3.52, "F224–Si15": 2.47, "Si223–F224": 1.59}, "stiff_vibrations_per_cm": [2164, 3046], "bonded_neighbours_Å": {"Si15": "C30 1.74, C31 1.83, C27 1.84", "C30": "Si15 1.74, Si14 1.83, Si46 1.84", "Si223": "F225 1.55, F227 1.56, F226 1.56, F224 1.59", "F224": "Si223 1.59"}, "loewdin_charges_e": {"Si15": 1.18, "C30": -1.07, "Si223": 2.16, "F224": -0.45, "mean of all atoms": 0.04}, "gap_eV": {"r²SCAN+rVV10": 2.44, "HSE06-D3(BJ)": 3.06}, "dipole_e_Å": -2.25}, {"state": "the saddle", "is": "a saddle", "energy_eV": -0.28, "lengths_Å": {"Si223–C30": 2.87, "F224–Si15": 2.1, "Si223–F224": 1.64}, "angles_deg": {"F224–Si223–C30": 68, "Si223–F224–Si15": 110}, "imaginary_wavenumber_per_cm": 102, "stiff_vibrations_per_cm": [2152, 3049], "bonded_neighbours_Å": {"Si15": "C30 1.75, C31 1.83, C27 1.84, F224 2.10", "C30": "Si15 1.75, Si14 1.84, Si46 1.85", "Si223": "F225 1.56, F227 1.56, F226 1.57, F224 1.64", "F224": "Si223 1.64, Si15 2.10"}, "loewdin_charges_e": {"Si15": 1.23, "C30": -1.09, "Si223": 2.1, "F224": -0.42, "mean of all atoms": 0.04}, "gap_eV": {"r²SCAN+rVV10": 2.91, "HSE06-D3(BJ)": 3.52}, "dipole_e_Å": -2.39}, {"state": "the path's end", "is": "a minimum", "energy_eV": -2.65, "lengths_Å": {"Si223–C30": 1.87, "F224–Si15": 1.61, "Si223–F224": 3.01}, "stiff_vibrations_per_cm": [2233, 3055], "bonded_neighbours_Å": {"Si15": "F224 1.61, C27 1.85, C31 1.86, C30 1.90", "C30": "Si223 1.87, Si15 1.90, Si14 1.93, Si46 1.96", "Si223": "F225 1.58, F226 1.58, F227 1.58, C30 1.87", "F224": "Si15 1.61"}, "loewdin_charges_e": {"Si15": 1.4, "C30": -1.06, "Si223": 1.87, "F224": -0.47, "mean of all atoms": 0.04}, "gap_eV": {"r²SCAN+rVV10": 3.35, "HSE06-D3(BJ)": 3.97}, "dipole_e_Å": -2.73}]}, "structures": {"about": "Positions in Å of the reacting groups and the atoms that hold them, with the vacuum along +z. The slab is periodic in its plane, so two bonded atoms may be printed a cell apart. The minima and saddles are r²SCAN+rVV10's.", "the path's start": "Si14 3.11 8.79 12.73; Si15 6.09 8.81 12.43; C27 6.16 6.99 12.16; C30 4.60 9.66 12.12; C31 7.69 9.64 12.12; Si46 4.61 9.77 10.29; Si223 5.67 10.71 15.31; F224 6.00 9.22 14.86; F225 4.15 11.01 15.20; F226 6.10 10.81 16.81; F227 6.52 11.69 14.46", "the saddle": "Si14 3.11 8.78 12.72; Si15 6.09 8.80 12.47; C27 6.16 6.99 12.16; C30 4.61 9.67 12.14; C31 7.69 9.63 12.12; Si46 4.60 9.78 10.29; Si223 5.28 10.76 14.71; F224 5.88 9.24 14.51; F225 3.77 11.09 14.58; F226 5.56 10.89 16.25; F227 6.23 11.78 14.01", "the path's end": "Si14 3.07 8.74 12.78; Si15 6.18 8.73 12.73; C27 6.15 6.98 12.11; C30 4.63 9.73 12.26; C31 7.69 9.60 12.12; Si46 4.62 9.79 10.30; Si223 4.75 11.15 13.47; F224 6.18 8.64 14.33; F225 4.38 12.63 13.10; F226 3.81 10.85 14.71; F227 6.21 11.30 14.07"}, "run_times": ["relaxations with the learned potential PET-MAD and D3(BJ) (222 atoms): 56 s on 8 vCPUs (AMD EPYC).", "search for the step's paths with the learned potential PET-MAD and D3(BJ) (227 atoms): 8,027 s on 16 vCPUs (AMD EPYC).", "r²SCAN+rVV10 relaxation in our DFT code, with the learned potential PET-MAD choosing the steps, 3 runs (222 to 227 atoms): 160 to 272 s each on 16 vCPUs (AMD EPYC, AMD EPYC 9755).", "r²SCAN+rVV10 single point in our DFT code, with a search for lower electronic states, 6 runs (222 to 227 atoms): 159 to 595 s each on 16 vCPUs (AMD EPYC, Intel Xeon).", "r²SCAN+rVV10 relaxation of a molecule in our DFT code, with the learned potential PET-MAD choosing the steps (5 atoms): 40 s on 8 vCPUs (Intel Xeon).", "r²SCAN+rVV10 single point of a molecule in our DFT code, with a search for lower electronic states (5 atoms): 40 s on 8 vCPUs (Intel Xeon).", "r²SCAN+rVV10 search for saddles and their ends in our DFT code, with the learned potential PET-MAD choosing the steps (227 atoms): 859 s on 16 vCPUs (AMD EPYC).", "rev-vdW-DF2 single point of a molecule in our DFT code, with a search for lower electronic states (5 atoms): 17 s on 8 vCPUs (Intel Xeon).", "RPBE single point of a molecule in our DFT code, with a search for lower electronic states (5 atoms): 15 s on 8 vCPUs (AMD EPYC 9755).", "HSE06-D3(BJ) single point of a molecule in our DFT code, with a search for lower electronic states (5 atoms): 32 s on 8 vCPUs (AMD EPYC 9755).", "ωB97M-V single point of a molecule in our DFT code, with a search for lower electronic states (5 atoms): 100 s on 8 vCPUs (AMD EPYC 9755).", "rev-vdW-DF2 single point in our DFT code, with a search for lower electronic states (222 atoms): 126 s on 16 vCPUs (AMD EPYC).", "RPBE single point in our DFT code, with a search for lower electronic states (222 atoms): 196 s on 16 vCPUs (AMD EPYC 9755).", "HSE06-D3(BJ) single point in our DFT code, with a search for lower electronic states (222 atoms): 2,438 s on 16 vCPUs (Intel Xeon).", "a run of our DFT code that needed more memory, 2 runs (222 to 227 atoms): 764 to 1,830 s each on 16 vCPUs (AMD EPYC, Intel Xeon Platinum 8488C).", "ωB97M-V single point in our DFT code, with a search for lower electronic states (222 atoms): 3,644 s on 32 vCPUs (Intel Xeon).", "rev-vdW-DF2 single points on 3 structures in our DFT code, with a search for lower electronic states (227 atoms): 529 s on 16 vCPUs (Intel Xeon).", "RPBE single points on 3 structures in our DFT code, with a search for lower electronic states (227 atoms): 467 s on 16 vCPUs (Intel Xeon).", "HSE06-D3(BJ) single points on 3 structures in our DFT code, with a search for lower electronic states (227 atoms): 2,994 s on 16 vCPUs (AMD EPYC).", "ωB97M-V single points on 3 structures in our DFT code, with a search for lower electronic states (227 atoms): 7,587 s on 32 vCPUs (AMD EPYC).", "r²SCAN+rVV10 force constants by finite differences in our DFT code, 4 runs (222 to 227 atoms): 2,791 to 5,353 s each on 16 vCPUs (Intel Xeon, Intel Xeon 6975P-C).", "r²SCAN+rVV10 force constants by finite differences in our DFT code (5 atoms): 202 s on 8 vCPUs (AMD EPYC 9755)."]}